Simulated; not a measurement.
{"formula": "Rb2KRhF6", "space_group": "Fm-3m", "property": "spin–orbit splittings at the band edges", "method": {"name": "r²SCAN with spin–orbit coupling", "program": "dft", "known_error": "In our tests on 11 semiconductors with no atom heavier than tellurium, r²SCAN's split-off energies were typically 5% under the measured ones (in Carrier and Wei, arXiv:cond-mat/0403409), while its gaps are usually too narrow, and its spin splittings have had only one test against measurement (Sakano et al., arXiv:1205.3005)."}, "notes": ["The bands, and so the gap, were made self-consistent with spin–orbit coupling, with no atom moved.", "The crystal has an inversion, which with time reversal keeps every level twofold, so no band's spins are split.", "The remaining notes are on the crystal's structure and ground state.", "In our tests on compounds of Rh, Ir, Pd, Pt or Au with oxygen or a halogen, the gap in r²SCAN was typically 30 to 50% narrower than HSE06's, which may itself be too wide."], "structure": {"cell": {"a": 8.902}, "sites": [["Rb", "8c", 0.25, 0.25, 0.25], ["K", "4a", 0, 0, 0], ["Rh", "4b", 0.5, 0.5, 0.5], ["F", "24e", 0.2776, 0, 0]], "relaxed_in": "r²SCAN", "starting_structure": "a measured one from the Crystallography Open Database"}, "values": {"r²SCAN_gap_without_the_coupling_eV": 2.82, "r²SCAN_gap_with_the_coupling_eV": 2.71, "valence_top_at": "X", "conduction_bottom_at": "X", "valence_split_off_energy_eV": 0.24, "valence_spin_splitting_meV": 0, "valence_spin_splitting_coefficient_α_eV_Å": 0, "conduction_spin_splitting_meV": 0, "conduction_spin_splitting_coefficient_α_eV_Å": 0}, "ground_state": {"method": "r²SCAN", "program": "dft", "energy_above_hull_meV_per_atom": 0, "magnetic_order": "none"}, "notes_on_the_results": {"notes": ["Without the coupling, the valence edge at X has three levels within 164 meV. With it, the second pair of levels there lies 202 meV lower than the first, and the third 330 meV lower. That fits one threefold level which the crystal field has split, with a split-off energy of 238 meV, though the levels' orbitals weren't examined. The coupling has the reverse of its sign in p orbitals, so papers often give this energy a minus sign.", "Without the coupling, the conduction edge isn't a threefold level that lies clear of the other bands, so it gets no split-off energy."]}, "run_times": {"this_property": ["r²SCAN+SOC single point with band energies (10 atoms, 4×4×4 k-mesh, with a search for the band edges over many further k-points): 7 s on 16 vCPUs (AMD EPYC)."]}}